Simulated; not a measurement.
{"formula": "Sr7Sn3N2", "space_group": "Cmmm", "property": "Bader charges", "method": {"name": "r²SCAN, with Bader's analysis of the density", "program": "our DFT code", "known_error": "In our tests on over 100 crystals, our DFT code's and VASP's mean charges of an element differed by 0.01 e in the median, and by about 0.3 e at most, in perchlorates, where our DFT code's match a calculation with all the electrons."}, "notes": ["Sites are numbered by element in the order of the structure's list, and are given only where an element's atoms differ by 0.05 e or more.", "A Bader charge is not an oxidation state: in a salt it's usually smaller, and in an alloy it also counts how the atoms share the space.", "Our own script averages the atoms' charges, and gives any maximum of the density on a bond between two like atoms of a non-metal or metalloid to those atoms.", "Electrons between the atoms, as in an electride, count as an atom's unless the density has a maximum there.", "The values leave out spin–orbit coupling."], "structure": {"cell": {"a": 5.16, "b": 25.616, "c": 5.284}, "sites": [["Sr", "2a", 0, 0, 0], ["Sr", "4i", 0, 0.1991, 0], ["Sr", "4i", 0, 0.4024, 0], ["Sr", "4j", 0, 0.0964, 0.5], ["Sn", "2c", 0.5, 0, 0.5], ["Sn", "4j", 0, 0.2886, 0.5], ["N", "4i", 0, 0.1047, 0]], "relaxed_in": "r²SCAN", "starting_structure": "a calculated one from the Open Quantum Materials Database"}, "values": {"mean_charges_e": {"Sr": 1.32, "Sn": -1.74, "N": -2.02}, "charges_of_unlike_sites_e": {"Sn1": -2.45, "Sn2": -1.39}, "mean_basin_volumes_Å3": {"Sr": 21.2, "Sn": 52.9, "N": 21.3}}, "ground_state": {"method": "r²SCAN", "program": "our DFT code", "energy_above_hull_meV_per_atom": 0, "magnetic_order": "none"}, "run_times": {"this_property": ["Our DFT code, r²SCAN single point with Bader charges (12 atoms, 240 k-points): 37 s on 4 vCPUs (AMD EPYC)."]}}